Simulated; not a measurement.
{"formula": "Mg2(SeO3)F2", "space_group": "Pnma", "property": "point defect", "of": {"defect": "interstitial F"}, "method": {"name": "HSE06 supercell at one k-point, with the atoms held where r²SCAN left them after a search in PBEsol, and corrected for its size", "program": "VASP 6.6.1, with our DFT code for the band gap and the permittivities, and pydefect 0.10.1 for the correction", "known_error": "This sort of defect wasn't checked systematically, but donors' levels deeper than 0.1 eV were 0.3 eV from measured ones on average, and anion vacancies' 0.5 eV; it binds localised holes less deeply than our study in r²SCAN, by up to 2 eV in the widest gaps."}, "notes": ["Charges from +1 to −1 were calculated, in a supercell of 128 atoms whose images lie 12.4 Å apart. There, at one mean-value k-point, away from Γ, VASP relaxed nine defect structures with PBEsol, and then, with r²SCAN, the best at each charge that the defect held. A relaxation stops, often at its first step in the second functional, once it is predicted to gain under 4 meV more in the first or 8 meV in the second, and that gain is counted. One that runs out of steps may have up to 50 meV left. The size correction (after Kumagai and Oba) uses a static permittivity of 5.6 to 7.3 by axis.", "Only its likeliest places were calculated, so a lower one may have been missed. Only the nearest neighbours are listed, so longer bonds may be left out.", "The remaining notes are on the crystal's structure and ground state.", "The gap in r²SCAN is typically 20 to 30% too narrow, by our tests."], "caution": "Some of these results are doubtful; see the notes after them.", "values": {"host_band_gap_eV": 6.81, "stable_charges": [1, -1], "transition_levels": [{"charges": "+1/-1", "above_valence_band_eV": 1.92, "below_conduction_band_eV": 4.89}]}, "structure": {"cell": {"a": 7.156, "b": 10.107, "c": 5.193}, "sites": [["Mg", "8d", 0.0938, 0.0629, 0.2469], ["Se", "4c", 0.3193, 0.25, 0.8477], ["O", "4c", 0.163, 0.25, 0.1027], ["O", "8d", 0.0407, 0.621, 0.4273], ["F", "8d", 0.159, 0.5417, 0.9251]], "relaxed_in": "r²SCAN", "starting_structure": "a guess, made by putting other elements into another crystal's structure, and relaxing or resizing it with learned potentials"}, "ground_state": {"method": "r²SCAN", "program": "our DFT code", "energy_above_hull_meV_per_atom": 0, "magnetic_order": "none"}, "notes_on_the_results": {"notes": ["VASP then ran HSE06 on three of the defect's structures and on the perfect cell, with the atoms held. Those are the states that were stable in r²SCAN or might become so, and the hybrid hasn't tested any other charge. The valence-band top is the perfect cell's highest level, moved by r²SCAN's step from its k-point to the true top, and the gap of 6.8 eV is HSE06's by our DFT code.", "As the Fermi level rises through the gap, the defect's charge goes from +1 to −1. (+1/−1) lies 1.92 eV above the valence-band top and 4.89 eV below the conduction-band bottom. It takes more than one electron at once (negative U), and there the charge 0 lies 0.52 eV higher.", "Counting from the valence-band top, the study from r²SCAN's energies, in the same gap, has (+1/0) unsettled at 1.12 eV; (0/−1) at 2.50 eV. That study's energy at a charge of 0 isn't plain r²SCAN's, whose self-interaction tends to spread a carrier. The trapped hole's energy is taken from its orbital, as calculated in the same structure without that carrier.", "At a charge of −1, it has 2 Mg at 2.06 Å, 1 O at 2.34 Å, 1 Se at 2.49 Å and 2 F at 2.50 Å, and one O atom has moved 1.0 Å away from it. At a charge of +1, it has 1 Se at 1.66 Å.", "With self-interaction taken out, the study in r²SCAN traps a hole 2.50 eV from the valence-band top, at a charge of 0. Methods can differ by half an eV or more on such a carrier, even on one structure.", "HSE06 often makes so wide a gap too narrow, by a few tenths of an eV or, in the widest, by over 2 eV, so levels may lie further from one edge or both than is given, and one just inside the true gap may be missed."]}, "run_times": {"this_property": ["Our DFT code, r²SCAN single point (32 atoms, 36 k-points): 8 s on 4 vCPUs (AMD EPYC).", "Our DFT code, HSE06 single point with band energies (32 atoms, 18 k-points, bands at 4 k-points): 2.4 min on 16 vCPUs (Intel Xeon).", "Our DFT code, r²SCAN single point with band energies (32 atoms, 64 k-points, bands at 4 k-points): 14 s on 16 vCPUs (Intel Xeon).", "Our DFT code, r²SCAN DFPT Γ-point phonons, permittivity and Born charges with their ground state (32 atoms, 36 k-points, further k-points of its own for the field's response): 78 s on 16 vCPUs (AMD EPYC).", "pydefect, finite-size charge corrections, 21 runs: 2 to 5 s each on 4 vCPUs, summing to 66 s.", "Its runs, timed or not, include those on the perfect crystal, and the semilocal search for the defect's structures."]}}